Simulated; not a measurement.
{"formula": "ScTaIr2Sb2", "space_group": "Pmn2_1", "property": "Mössbauer parameters", "of": {"nucleus": "193Ir"}, "method": {"name": "r²SCAN", "program": "dft", "known_error": "These runs use's own PAW data, which differ from the ground state's."}, "notes": ["Spin–orbit coupling is left out, which can move the gradients at and beside Ta, Ir and Sb. In our tests it moved some heavy elements' by next to nothing, and Bi's in Bi₂Se₃ by over half.", "The remaining notes are on the crystal's structure and ground state.", "With spin–orbit coupling a gap in r²SCAN is usually too narrow, so it needn't be nearer the real one than the gap without."], "caution": "The crystal's structure or ground state is in some doubt; see the notes after the results.", "structure": {"cell": {"a": 4.419, "b": 8.841, "c": 6.244}, "sites": [["Sc", "2a", 0, 0.1243, 0], ["Ta", "2a", 0, 0.623, 0.013], ["Ir", "2a", 0, 0.3865, 0.2726], ["Ir", "2a", 0, 0.8612, 0.2415], ["Sb", "2a", 0, 0.12, 0.4972], ["Sb", "2a", 0, 0.6315, 0.5181]], "relaxed_in": "r²SCAN", "starting_structure": "a calculated one from the Open Quantum Materials Database"}, "values": {"sites": {"Ir1": {"isomer_shift_mm_per_s": 0.56, "quadrupole_splitting_mm_per_s": 0.56, "Vzz_1e21_V_per_m2": 3.41, "asymmetry": 0.6, "Vzz_axis": "along a"}, "Ir2": {"isomer_shift_mm_per_s": 0.38, "quadrupole_splitting_mm_per_s": 1.57, "Vzz_1e21_V_per_m2": 9.41, "asymmetry": 0.7, "Vzz_axis": "along its bonds to Sb and Ta"}}, "mean_isomer_shift_mm_per_s": 0.47}, "ground_state": {"method": "r²SCAN", "program": "dft", "energy_above_hull_meV_per_atom": 0, "magnetic_order": "none"}, "notes_on_the_results": {"notes": ["The parameters are for atoms at rest. Velocities are for the γ ray of 73 keV. The splitting has the sign of eQVzz, for the ground level's tabulated quadrupole moment Q of +751 mb (Stone, IAEA, INDC(NDS)-0833, 2021). A site's number counts its element's sites in the structure's order.", "By Löwdin's projections in the DFT code, Ir1's d orbitals hold 8.11 electrons, and dxy + dx²−y² − (dxz + dyz)/2 − dz² is +0.06, with z along the axis of Vzz; Ir2's d orbitals hold 8.18 electrons, and dxy + dx²−y² − (dxz + dyz)/2 − dz² is +0.16, with z along the axis of Vzz. These counts move charge from anions to cations, so they compare only between sites with like neighbours, and to about 0.03 electron. A positive imbalance makes Vzz more positive, but uneven p orbitals, which aren't counted, often outweigh it.", "The isomer shift is against Ir metal, from the density at the nucleus by a straight line that is fitted to the measured shifts of 7 sites. So few sites make the known error itself unsure, and five of them are complex ions, which we calculated in salts of our own choice.", "The remaining notes are on the crystal's structure and ground state.", "Without spin–orbit coupling, a narrow gap in r²SCAN of a compound of Sb, Te, Hg or Tl can be too wide as well as too narrow."]}, "run_times": {"this_property": ["r²SCAN single point with electric field gradients (12 atoms, 144 k-points): 44 s on 4 vCPUs (Intel Xeon).", "r²SCAN single point (12 atoms, 144 k-points): 40 s on 4 vCPUs (AMD EPYC).", "Together these used 5.6 vCPU-minutes."]}}